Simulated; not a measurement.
{"formula": "HfCo6Zn5", "space_group": "Cmmm", "property": "orbital make-up of the electronic states", "method": {"name": "r²SCAN, with Löwdin's projections of the states", "program": "our DFT code", "known_error": "In our tests on 61 crystals, our DFT code and VASP agreed within 0.05 eV on a centre and 1 point on a share nine times in ten, but another choice of orbitals often changes a share by 10 to 60% of itself, and typically moves a centre by 0.1 eV, or by 0.3 for an early metal's d and 0.7 for a metal's p."}, "notes": ["Our DFT code projects the states on free atoms' orbitals, made orthogonal by Löwdin's method, and our own script averages over energy, so counts and shares are approximate.", "A shell's centre is the mean energy of the middle 80% of its filled states, over all its element's atoms, and its marks are the means around their 10% and 90% points. Its count includes its share of the bonds, so a formally empty shell has one too.", "In our tests against measurement (in arXiv:1505.05245 and arXiv:2007.11150), r²SCAN put the d states of Zn and Cd 1.6 to 3.2 eV too high.", "Energies are from the Fermi level, and states are counted down to −12 eV, or −17 for Hf 5d and Zn 3d. A shell may have gaps between its marks, so its centre is a mean and needn't be a level. Weight in a distant band can pull a mark far out, and the centre too.", "Densities of states are of both spins, and are converged to about 5%, except beside narrow peaks and in dips. Those at the Fermi level are averaged over about 0.1 eV, so beside a steep edge they take in its tail.", "The rest of the states lies in shells that aren't named, such as most elements' outer s, or in no orbital, as between the atoms. Most metals' empty p shells aren't projected on, so their neighbours' counts and shares take in part of that weight.", "These states are calculated without spin–orbit coupling, which would split Hf 5d.", "The remaining notes are on the crystal's structure and ground state.", "r²SCAN puts the magnetic metals Cr, Fe and Co too low in energy beside many of their compounds, so one that has been made can seem unstable, most of all where that element is among its competing phases.", "r²SCAN can give a metal moments that are too large, or that the real one lacks, and can choose the wrong order."], "values": {"filled_shells": {"Hf 5d": {"electrons_per_atom": 3.6, "centre_eV": -2.56, "lower_mark_eV": -5.9, "upper_mark_eV": -0.7}, "Co 3d": {"electrons_per_atom": 8.0, "centre_eV": -1.86, "lower_mark_eV": -3.6, "upper_mark_eV": -0.6}, "Zn 3d": {"electrons_per_atom": 9.9, "centre_eV": -7.17, "lower_mark_eV": -7.5, "upper_mark_eV": -6.6}}, "states_at_the_fermi_level_per_eV_per_atom": 0.57, "mean_states_per_eV_per_atom_in_ranges_from_the_fermi_level": {"−1.5 to 0 eV": 1.28, "−0.3 to 0 eV": 0.67, "0 to 0.3 eV": 0.48, "0 to 1.5 eV": 0.45}, "shares_at_the_fermi_level_percent": {"Co 3d": 73, "Hf 5d": 4, "Zn 3d": 2, "the rest": 21}, "states_at_the_fermi_level_per_eV_per_atom_of_its_element": {"Hf 5d": 0.26, "Co 3d": 0.83, "Zn 3d": 0.026}}, "structure": {"cell": {"a": 4.155, "b": 12.468, "c": 5.814}, "sites": [["Hf", "2a", 0, 0, 0], ["Co", "4l", 0, 0.5, 0.2597], ["Co", "8n", 0, 0.1732, 0.2576], ["Zn", "2d", 0, 0, 0.5], ["Zn", "4i", 0, 0.336, 0], ["Zn", "4j", 0, 0.3393, 0.5]], "relaxed_in": "r²SCAN", "starting_structure": "a guess, made by putting other elements into a known structure and scaling its cell"}, "ground_state": {"method": "r²SCAN", "program": "our DFT code", "energy_above_hull_meV_per_atom": 124, "magnetic_order": "antiferromagnetic"}, "notes_on_the_results": {"notes": ["Within 1.5 eV of the Fermi level the density of states, per eV and atom and averaged over about 0.1 eV, is highest (1.76) at −1.10 eV. Within 1.5 eV of the Fermi level it is lowest (0.34) at +0.45 eV."]}, "run_times": {"this_property": ["Our DFT code, r²SCAN single point with density of states (24 atoms, 162 k-points, 1,152-point k-mesh for the density of states, spin-polarised): 2.8 min on 16 vCPUs (AMD EPYC)."]}}